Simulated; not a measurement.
{"formula": "CaYAgIn", "space_group": "F-43m", "property": "relaxed structure and formation energy", "method": {"name": "r²SCAN", "program": "dft", "known_error": "On alloys and other crystals with few anions or none in our tests, it missed measured formation enthalpies by 0.05 eV per atom and volumes by 1.5% on average. Its competing phases and elements may have used any of our builds. Put on one zero, their energies agreed within 0.13 meV per atom in nine of ten, but about one magnetic run in fifty ended in another state."}, "notes": ["A learned potential took the relaxation's first steps, and DFT finished it. No distortion of lower symmetry was looked for, except any that an order of spins or orbitals brings, so the crystal may be unstable against one.", "The hull is built from a list of measured and predicted phases of these elements, in the same method. Most of those were relaxed by a learned potential and then loosely by DFT, which in a few left the potential's cell as it was.", "In our tests the cohesive energies of 22 transition metals missed by 0.4 eV per atom on average, and a compound carries its elements' errors in proportion.", "The states at the Fermi level are averaged over about 0.1 eV.", "Our list of phases has no other structure of this formula, so none was compared."], "structure": {"cell": {"a": 7.447}, "sites": [["Ca", "4a", 0, 0, 0], ["Y", "4b", 0.5, 0.5, 0.5], ["Ag", "4c", 0.25, 0.25, 0.25], ["In", "4d", 0.75, 0.75, 0.75]], "relaxed_in": "r²SCAN", "before_relaxation": {"source": "a calculated one from the Alexandria database", "space_group": "F-43m", "cell": {"a": 7.476}, "sites": [["Ca", "4a", 0, 0, 0], ["Y", "4b", 0.5, 0.5, 0.5], ["Ag", "4c", 0.25, 0.25, 0.25], ["In", "4d", 0.75, 0.75, 0.75]]}}, "values": {"formation_energy_eV_per_atom": -0.463, "energy_above_hull_meV_per_atom": 7, "cohesive_energy_eV_per_atom": 3.33, "band_gap_eV": 0.0, "states_at_fermi_level_per_eV_per_atom": 0.57, "unenhanced_sommerfeld_coefficient_mJ_per_K2_per_mol_of_atoms": 1.34, "density_g_per_cm3": 5.66, "volume_Å3_per_atom": 25.81, "magnetic_order": "none", "dimensions_of_bonding": 3, "is_polar": false, "nearest_neighbours_Å": {"Ca–Ag": 3.22, "Ca–In": 3.22, "Y–Ag": 3.22}, "neighbours": {"Ca": "4 Ag at 3.22 Å, 4 In at 3.22 Å and 6 Y at 3.72 Å", "Y": "4 Ag at 3.22 Å, 4 In at 3.22 Å and 6 Ca at 3.72 Å", "Ag": "4 Y at 3.22 Å, 4 Ca at 3.22 Å and 6 In at 3.72 Å", "In": "4 Ca at 3.22 Å, 4 Y at 3.22 Å and 6 Ag at 3.72 Å"}, "lowest_mixture_of_other_formulas": [{"formula": "Y3In2", "space_group": "I4/mcm", "share_of_atoms": 0.417, "formation_energy_eV_per_atom": -0.592, "structure_is_by_analogy": true}, {"formula": "Ca2Ag2In", "space_group": "C2/c", "share_of_atoms": 0.417, "formation_energy_eV_per_atom": -0.416, "structure_is_by_analogy": true}, {"formula": "CaAg", "space_group": "Cmcm", "share_of_atoms": 0.167, "formation_energy_eV_per_atom": -0.306, "structure_is_from": "the Materials Project"}], "energy_above_that_mixture_meV_per_atom": 7}, "notes_on_the_results": {"notes": ["The formation energy is relative to fcc Ca, hcp Y (ferromagnetic in r²SCAN, unlike the real metal; the moments lower that metal by about 40 meV per Y atom), fcc Ag and tetragonal In.", "No lower state came from starting with parallel or opposed spins."]}, "run_times": {"relaxation_and_ground_state": ["The learned potential PET-MAD, first guess at the structure, which DFT may not use (4 atoms): 13 s on 4 vCPUs (AMD EPYC).", "r²SCAN single point, 9 runs: from 6 s (4 atoms, 7×7×7 k-mesh, light settings) to 22 s (8 atoms, 216 k-points, spin-polarised, light settings) on 4 vCPUs (AMD EPYC), summing to 92 s.", "r²SCAN relaxation, 2 runs (4 atoms): 12 s (7×7×7 k-mesh, 4 steps) and 16 s (13×13×13 k-mesh, 2 steps) on 4 vCPUs (AMD EPYC).", "r²SCAN single point with band energies (4 atoms, 432 k-points, bands at 83 k-points): 13 s on 4 vCPUs (AMD EPYC).", "Together these used 9.7 vCPU-minutes."]}}